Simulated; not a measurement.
{"formula": "YNi2B2C", "space_group": "I4/mmm", "property": "relaxed structure and ground state", "method": {"name": "PBEsol", "program": "dft", "in_general": "The crystal is relaxed with density functional theory in a plane-wave PAW code, using PBEsol, a GGA functional, with spin. DFT starts from a learned potential's guess (PET-MAD or PET-OMat) where that lies near the starting structure, and from the starting structure too where the guess goes far. A few collinear magnetic orders are tried wherever a moment survives, and the relaxation keeps the starting symmetry unless such an order lowers it. All this is at 0 K, for perfectly ordered crystals, without zero-point energy, spin–orbit coupling, a Hubbard U or long-range dispersion forces."}, "structure": {"cell": {"a": 3.503, "c": 10.319}, "sites": [["Y", "2a", 0, 0, 0], ["Ni", "4d", 0, 0.5, 0.25], ["B", "4e", 0, 0, 0.3553], ["C", "2b", 0, 0, 0.5]], "relaxed_in": "PBEsol", "starting_structure": "a calculated one from the Materials Project", "before_relaxation": {"space_group": "I4/mmm", "cell": {"a": 3.549, "c": 10.373}, "sites": [["Y", "2a", 0, 0, 0], ["Ni", "4d", 0, 0.5, 0.25], ["B", "4e", 0, 0, 0.3561], ["C", "2b", 0, 0, 0.5]]}}, "values": {"volume_Å3_per_atom": 10.55, "density_g_per_cm3": 6.29, "formation_energy_eV_per_atom": -0.558, "band_gap_eV": 0.0, "magnetic_order": "none"}, "notes_on_the_results": {"notes": ["Relaxed YNi₂B₂C: space group I4/mmm, 6 atoms in the primitive cell, 10.55 Å³ per atom, 6.29 g/cm³", "Neighbours: Y has 4 C at 2.48 Å, 8 B at 2.89 Å, 8 Ni at 3.12 Å and 4 Y at 3.50 Å. Ni has 4 B at 2.06 Å, 4 Ni at 2.48 Å and 4 Y at 3.12 Å [NiB₄ tetrahedron, angles 106 to 116°]. B has 1 C at 1.49 Å and 4 Ni at 2.06 Å. C has 2 B at 1.49 Å (180° apart) and 4 Y at 2.48 Å.", "Formation energy: −0.558 eV per atom, from hcp Y (space group P6_3/mmc), ferromagnetic fcc Ni (space group Fm-3m), α-rhombohedral B (space group R-3m) and graphite (space group P6_3/mmc).", "Magnetism: no moments. No lower state came from starting with parallel or opposed spins.", "Band gap (PBEsol): none, so it is a metal. The density of states at the Fermi level, averaged over about 0.1 eV, is 0.54 per eV per atom."]}, "run_times": {"this_calculation": ["PBEsol single point, 11 runs: from 2 s (6 atoms, 512 k-points, light settings) to 13 s (12 atoms, 256 k-points, spin-polarised, light settings) on 4 vCPUs, summing to 74 s.", "PBEsol relaxation (6 atoms, 576 k-points, 7 steps): 22 s on 4 vCPUs (Intel Xeon).", "PBEsol single point with band energies (6 atoms, 800 k-points, bands at 278 k-points): 9 s on 4 vCPUs (Intel Xeon).", "Together these used 7.0 vCPU-minutes."]}}